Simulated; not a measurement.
{"formula": "FeRhSe2", "space_group": "P-4m2", "property": "orbital make-up of the electronic states", "method": {"name": "r²SCAN+rVV10, with Löwdin's projections of the states", "program": "our DFT code", "known_error": "In our tests on 61 crystals, our DFT code and VASP agreed within 0.05 eV on a centre and 1 point on a share nine times in ten, but another choice of orbitals often changes a share by 10 to 60% of itself, and typically moves a centre by 0.1 eV, or by 0.3 for an early metal's d and 0.7 for a metal's p."}, "notes": ["Our DFT code projects the states on free atoms' orbitals, made orthogonal by Löwdin's method, and our own script averages over energy, so counts and shares are approximate.", "A shell's centre is the mean energy of the middle 80% of its filled states, over all its element's atoms, and its marks are the means around their 10% and 90% points. Its count includes its share of the bonds, so a formally empty shell has one too.", "Energies are from the Fermi level, and states are counted down to −12 eV, or −17 for Se 4p. A shell may have gaps between its marks, so its centre is a mean and needn't be a level. Weight in a distant band can pull a mark far out, and the centre too.", "Densities of states are of both spins, and are converged to about 5%, except beside narrow peaks and in dips. Those at the Fermi level are averaged over about 0.1 eV, so beside a steep edge they take in its tail.", "The rest of the states lies in shells that aren't named, such as most elements' outer s, or in no orbital, as between the atoms. Most metals' empty p shells aren't projected on, so their neighbours' counts and shares take in part of that weight.", "These states are calculated without spin–orbit coupling, which would split Se 4p.", "The remaining notes are on the crystal's structure and ground state.", "Without a U, r²SCAN+rVV10 can turn an insulating sulfide or selenide with moments into a metal, as r²SCAN did GaV₄S₈ in our tests, though most such metals had no gap in HSE06 either.", "r²SCAN+rVV10 can give a metal moments that are too large, or that the real one lacks, and can choose the wrong order."], "caution": "The crystal's structure or ground state is in some doubt; see the notes after the results.", "structure": {"cell": {"a": 3.754, "c": 5.677}, "sites": [["Fe", "1a", 0, 0, 0], ["Rh", "1b", 0.5, 0.5, 0], ["Se", "2g", 0, 0.5, 0.2775]], "relaxed_in": "r²SCAN+rVV10", "starting_structure": "a calculated one from the Alexandria database"}, "values": {"filled_shells": {"Fe 3d": {"electrons_per_atom": 6.5, "centre_eV": -3.4, "lower_mark_eV": -5.4, "upper_mark_eV": -0.9}, "Rh 4d": {"electrons_per_atom": 8.2, "centre_eV": -3.06, "lower_mark_eV": -5.5, "upper_mark_eV": -0.8}, "Se 4p": {"electrons_per_atom": 4.4, "centre_eV": -4.1, "lower_mark_eV": -6.0, "upper_mark_eV": -1.0}}, "states_at_the_fermi_level_per_eV_per_atom": 0.36, "mean_states_per_eV_per_atom_in_ranges_from_the_fermi_level": {"−1.5 to 0 eV": 0.72, "−0.3 to 0 eV": 0.49, "0 to 0.3 eV": 0.33, "0 to 1.5 eV": 0.84}, "shares_at_the_fermi_level_percent": {"Rh 4d": 40, "Se 4p": 34, "Fe 3d": 21, "the rest": 5}, "states_at_the_fermi_level_per_eV_per_atom_of_its_element": {"Fe 3d": 0.3, "Rh 4d": 0.58, "Se 4p": 0.25}}, "ground_state": {"method": "r²SCAN+rVV10", "program": "our DFT code", "energy_above_hull_meV_per_atom": 142, "magnetic_order": "antiferromagnetic"}, "notes_on_the_results": {"notes": ["Within 1.5 eV of the Fermi level the density of states, per eV and atom and averaged over about 0.1 eV, is highest (1.34) at +1.30 eV. Within 1.5 eV of the Fermi level it is lowest (0.32) at +0.15 eV.", "The remaining notes are on the crystal's structure and ground state.", "In its magnetic order, a distortion strains the crystal by up to 0.3% and shifts atoms by up to 0.05 Å, which is averaged out in the structure that is given."]}, "run_times": {"this_property": ["Our DFT code, r²SCAN+rVV10 single point with density of states (8 atoms, 360 k-points, 2,178-point k-mesh for the density of states, spin-polarised): 61 s on 16 vCPUs (AMD EPYC)."]}}